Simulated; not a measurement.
{"series": "Core levels after adsorption of NMe3 on Si(100)", "what_changes": "how the surface is ended", "about": "These values are gathered from the members' own records, and the series may have further members that aren't given here. A pair of members is compared in the methods that have both. The methods disagree on it if two put it in opposite orders, each by more than any stated margin, and it's otherwise too close to tell if one is within that margin. Signs are counted likewise. A percentage is null where the mean size is within the margin. Agreement between methods doesn't show that they're right.", "quantities": [{"quantity": "N 1s binding energy from the clean face's vacuum level, in eV", "methods_and_checks": ["Plane-wave PAW DFT in VASP 6.6.1, as the difference of total energies with and without a core hole, corrected on a surface for the hole's periodic images. Each functional takes the same structure, which r²SCAN+rVV10 in our DFT code relaxed, mostly from a learned potential's proposal. Each element's binding energies are tied to one measured line, so the functionals' agreement on their size shows little, and it's their changes between members that test them. The runs have a frozen core, and on our test molecules r²SCAN's 2p shifts of Al, Si, P and S were on average 6 to 7% larger than all-electron PySCF's, by up to 0.6 eV, and some metals' were off by as large a share or more. A small shift whose initial- and final-state parts nearly cancel can be off by a larger one. A member with unlike atoms of an element gives the sort that its note names. Unless the quantity names an element, that atom can be of another element from one member to the next, as the one that binds comes first. Outside metals each face has its own zero, its vacuum level, so a change of binding energy between faces includes that of their potentials, and spectra wouldn't show it as it stands. Members can differ in their site and coverage, and their own records have the known errors."], "members": [{"member": "bare Si(100), with buckled dimers (p(2×2))", "note": "1s of N in NMe3, bonded to 3 C, and to Si of the surface", "r²SCAN": 406.35, "HSE06": 406.41, "PBEsol": 406.39}, {"member": "Si(100)-(2×1), with one OH and one H on each dimer, and every OH on the same side of the row", "note": "1s of N in NMe3 (which has no bond to the surface), bonded to 3 C", "r²SCAN": 404.53, "HSE06": 404.57, "PBEsol": 404.67}], "agreement": {"margin": 0.1, "all methods": {"on_each_member's_sign": {"agree": 2, "disagree": 0}, "on_each_pair's_order": {"agree": 1, "disagree": 0}}, "HSE06 against r²SCAN": {"on_each_member's_sign": {"agree": 2, "disagree": 0}, "on_each_pair's_order": {"agree": 1, "disagree": 0}, "mean_difference": 0.05, "mean_absolute_difference_as_percent_of_the_mean_size": 0.0, "mean_absolute_difference_in_changes_between_members_as_percent_of_their_mean_size": 1.1}, "PBEsol against r²SCAN": {"on_each_member's_sign": {"agree": 2, "disagree": 0}, "on_each_pair's_order": {"agree": 1, "disagree": 0}, "mean_difference": 0.09, "mean_absolute_difference_as_percent_of_the_mean_size": 0.0, "mean_absolute_difference_in_changes_between_members_as_percent_of_their_mean_size": 5.5}}}, {"quantity": "shift from free NMe3's N bonded to 3 C, in eV", "methods_and_checks": ["Plane-wave PAW DFT in VASP 6.6.1, as the difference of total energies with and without a core hole, corrected on a surface for the hole's periodic images. Each functional takes the same structure, which r²SCAN+rVV10 in our DFT code relaxed, mostly from a learned potential's proposal. Each element's binding energies are tied to one measured line, so the functionals' agreement on their size shows little, and it's their changes between members that test them. The runs have a frozen core, and on our test molecules r²SCAN's 2p shifts of Al, Si, P and S were on average 6 to 7% larger than all-electron PySCF's, by up to 0.6 eV, and some metals' were off by as large a share or more. A small shift whose initial- and final-state parts nearly cancel can be off by a larger one. A member with unlike atoms of an element gives the sort that its note names. Unless the quantity names an element, that atom can be of another element from one member to the next, as the one that binds comes first. Outside metals each face has its own zero, its vacuum level, so a change of binding energy between faces includes that of their potentials, and spectra wouldn't show it as it stands. Members can differ in their site and coverage, and their own records have the known errors."], "members": [{"member": "bare Si(100), with buckled dimers (p(2×2))", "note": "1s of N in NMe3, bonded to 3 C, and to Si of the surface; counted from free NMe3's N bonded to 3 C", "r²SCAN": 1.6, "HSE06": 1.62, "PBEsol": 1.47}, {"member": "Si(100)-(2×1), with one OH and one H on each dimer, and every OH on the same side of the row", "note": "1s of N in NMe3 (which has no bond to the surface), bonded to 3 C; counted from free NMe3's N bonded to 3 C", "r²SCAN": -0.22, "HSE06": -0.22, "PBEsol": -0.24}], "agreement": {"margin": 0.1, "all methods": {"on_each_member's_sign": {"agree": 2, "disagree": 0}, "on_each_pair's_order": {"agree": 1, "disagree": 0}}, "HSE06 against r²SCAN": {"on_each_member's_sign": {"agree": 2, "disagree": 0}, "on_each_pair's_order": {"agree": 1, "disagree": 0}, "mean_difference": 0.01, "mean_absolute_difference_as_percent_of_the_mean_size": 1.1, "mean_absolute_difference_in_changes_between_members_as_percent_of_their_mean_size": 1.1}, "PBEsol against r²SCAN": {"on_each_member's_sign": {"agree": 2, "disagree": 0}, "on_each_pair's_order": {"agree": 1, "disagree": 0}, "mean_difference": -0.075, "mean_absolute_difference_as_percent_of_the_mean_size": 8.2, "mean_absolute_difference_in_changes_between_members_as_percent_of_their_mean_size": 6.0}}}, {"quantity": "C 1s binding energy from the clean face's vacuum level, in eV", "methods_and_checks": ["Plane-wave PAW DFT in VASP 6.6.1, as the difference of total energies with and without a core hole, corrected on a surface for the hole's periodic images. Each functional takes the same structure, which r²SCAN+rVV10 in our DFT code relaxed, mostly from a learned potential's proposal. Each element's binding energies are tied to one measured line, so the functionals' agreement on their size shows little, and it's their changes between members that test them. The runs have a frozen core, and on our test molecules r²SCAN's 2p shifts of Al, Si, P and S were on average 6 to 7% larger than all-electron PySCF's, by up to 0.6 eV, and some metals' were off by as large a share or more. A small shift whose initial- and final-state parts nearly cancel can be off by a larger one. A member with unlike atoms of an element gives the sort that its note names. Unless the quantity names an element, that atom can be of another element from one member to the next, as the one that binds comes first. Outside metals each face has its own zero, its vacuum level, so a change of binding energy between faces includes that of their potentials, and spectra wouldn't show it as it stands. Members can differ in their site and coverage, and their own records have the known errors."], "members": [{"member": "bare Si(100), with buckled dimers (p(2×2))", "note": "1s of C in NMe3, bonded to 3 H and N", "r²SCAN": 291.24, "HSE06": 291.25, "PBEsol": 291.14}, {"member": "Si(100)-(2×1), with one OH and one H on each dimer, and every OH on the same side of the row", "note": "1s of C in NMe3 (which has no bond to the surface), bonded to 3 H and N", "r²SCAN": 290.68, "HSE06": 290.69, "PBEsol": 290.64}], "agreement": {"margin": 0.1, "all methods": {"on_each_member's_sign": {"agree": 2, "disagree": 0}, "on_each_pair's_order": {"agree": 1, "disagree": 0}}, "HSE06 against r²SCAN": {"on_each_member's_sign": {"agree": 2, "disagree": 0}, "on_each_pair's_order": {"agree": 1, "disagree": 0}, "mean_difference": 0.01, "mean_absolute_difference_as_percent_of_the_mean_size": 0.0, "mean_absolute_difference_in_changes_between_members_as_percent_of_their_mean_size": 0.0}, "PBEsol against r²SCAN": {"on_each_member's_sign": {"agree": 2, "disagree": 0}, "on_each_pair's_order": {"agree": 1, "disagree": 0}, "mean_difference": -0.07, "mean_absolute_difference_as_percent_of_the_mean_size": 0.0, "mean_absolute_difference_in_changes_between_members_as_percent_of_their_mean_size": 10.7}}}, {"quantity": "shift from free NMe3's C bonded to 3 H and N, in eV", "methods_and_checks": ["Plane-wave PAW DFT in VASP 6.6.1, as the difference of total energies with and without a core hole, corrected on a surface for the hole's periodic images. Each functional takes the same structure, which r²SCAN+rVV10 in our DFT code relaxed, mostly from a learned potential's proposal. Each element's binding energies are tied to one measured line, so the functionals' agreement on their size shows little, and it's their changes between members that test them. The runs have a frozen core, and on our test molecules r²SCAN's 2p shifts of Al, Si, P and S were on average 6 to 7% larger than all-electron PySCF's, by up to 0.6 eV, and some metals' were off by as large a share or more. A small shift whose initial- and final-state parts nearly cancel can be off by a larger one. A member with unlike atoms of an element gives the sort that its note names. Unless the quantity names an element, that atom can be of another element from one member to the next, as the one that binds comes first. Outside metals each face has its own zero, its vacuum level, so a change of binding energy between faces includes that of their potentials, and spectra wouldn't show it as it stands. Members can differ in their site and coverage, and their own records have the known errors."], "members": [{"member": "bare Si(100), with buckled dimers (p(2×2))", "note": "1s of C in NMe3, bonded to 3 H and N; counted from free NMe3's C bonded to 3 H and N", "r²SCAN": -0.03, "HSE06": -0.04, "PBEsol": -0.14}, {"member": "Si(100)-(2×1), with one OH and one H on each dimer, and every OH on the same side of the row", "note": "1s of C in NMe3 (which has no bond to the surface), bonded to 3 H and N; counted from free NMe3's C bonded to 3 H and N", "r²SCAN": -0.59, "HSE06": -0.59, "PBEsol": -0.64}], "agreement": {"margin": 0.1, "all methods": {"on_each_member's_sign": {"agree": 1, "disagree": 0, "too_close_to_tell": 1}, "on_each_pair's_order": {"agree": 1, "disagree": 0}}, "HSE06 against r²SCAN": {"on_each_member's_sign": {"agree": 1, "disagree": 0, "too_close_to_tell": 1}, "on_each_pair's_order": {"agree": 1, "disagree": 0}, "mean_difference": -0.005, "mean_absolute_difference_as_percent_of_the_mean_size": 1.6, "mean_absolute_difference_in_changes_between_members_as_percent_of_their_mean_size": 1.8}, "PBEsol against r²SCAN": {"on_each_member's_sign": {"agree": 1, "disagree": 0, "too_close_to_tell": 1}, "on_each_pair's_order": {"agree": 1, "disagree": 0}, "mean_difference": -0.08, "mean_absolute_difference_as_percent_of_the_mean_size": 25.8, "mean_absolute_difference_in_changes_between_members_as_percent_of_their_mean_size": 10.7}}}]}